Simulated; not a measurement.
{"formula": "CuCrSbO6", "space_group": "P4_2nm", "property": "phonon spectrum", "method": {"name": "harmonic phonons by finite displacements in r²SCAN+U", "program": "The DFT code for the forces and phonopy 4.13 for the interpolation, with our own scripts for the force constants and sums", "known_error": "In our tests of r²SCAN on magnetic insulators, mostly with a U, the highest optical frequency at Γ, without any longitudinal shift, was typically 1% from the measured one and at worst 35% (17 crystals), and the entropy, which lacks the spins' part, up to 22% too low (4)."}, "notes": ["The force constants are from frozen waves at 6 distinct wavevectors, on a superlattice that is at least 9 Å across.", "On a superlattice under 10 Å across the displacements may be off by 5% or more, since it has few of the long waves on which they rest.", "The sums over the modes are given whether or not the crystal survives to each temperature, and leave out anharmonicity, thermal expansion and the spins' part.", "The forces are those of its calculated ferrimagnetic order at 0 K.", "An instability between the calculated wavevectors could be missed, as could a weak one to a uniform strain.", "The Debye temperature is that of a Debye spectrum with the same mean frequency, and can lie far from the usual one, which rests on the sound waves.", "The dispersion's lines are in the reciprocal axes of the conventional cell, and run from Γ up to the wave that doubles the primitive cell. A point with * is interpolated, which is least sure for the lowest branches, and can make a real mode imaginary. On a superlattice under 10 Å across, a low mode with * can be off by half or more, as one was in our test of HfVGe. Without the LO–TO splitting, its longitudinal modes may be too low at ζ = 0, and any interpolated point is less sure.", "The values leave out spin–orbit coupling.", "The remaining notes are on the crystal's structure and ground state.", "r²SCAN binds monovalent Cu in oxides too weakly against divalent Cu and the metal, by about 0.1 eV for each Cu atom in our test against measurement. So it makes Cu₂O unstable against CuO and Cu, though the real one is stable.", "r²SCAN+U can choose the wrong magnetic order, or give one to a crystal that really has none."], "caution": "Some of these results are doubtful; see the notes after them.", "values": {"has_imaginary_modes": false, "highest_frequency_cm-1": 775, "optical_frequencies_at_gamma_cm-1": [108, 108, 120, 169, 169, 184, 212, 212, 226, 242, 249, 249, 264, 273, 273, 287, 287, 295, 312, 312, 316, 335, 335, 345, 360, 375, 391, 391, 406, 459, 459, 477, 483, 483, 525, 528, 562, 562, 562, 579, 593, 593, 619, 628, 628, 632, 645, 706, 714, 756, 773], "frequencies_at_zone_boundary_cm-1": {"Z": [49, 49, 79, 79, 148, 148, 159, 159, 181, 181, 223, 223, 235, 235, 244, 244, 270, 270, 295, 295, 304, 304, 316, 316, 326, 326, 362, 362, 396, 396, 396, 396, 452, 452, 490, 490, 526, 526, 555, 555, 564, 564, 600, 600, 606, 606, 625, 625, 646, 646, 710, 710, 766, 766], "M": [101, 101, 126, 126, 147, 147, 183, 183, 200, 200, 228, 228, 245, 245, 252, 252, 269, 269, 275, 275, 290, 290, 315, 315, 337, 337, 349, 349, 383, 383, 429, 429, 469, 469, 497, 497, 516, 516, 521, 521, 541, 541, 573, 573, 601, 601, 637, 637, 711, 711, 718, 718, 751, 751], "A": [104, 104, 123, 123, 167, 167, 184, 188, 203, 203, 238, 238, 239, 244, 252, 254, 257, 257, 267, 270, 270, 270, 314, 315, 328, 328, 367, 371, 382, 382, 434, 434, 472, 472, 491, 495, 510, 510, 522, 523, 529, 554, 570, 570, 606, 606, 636, 636, 708, 712, 714, 722, 751, 753], "X": [122, 122, 155, 155, 174, 174, 179, 179, 196, 196, 209, 209, 236, 236, 246, 246, 259, 259, 290, 290, 298, 298, 325, 325, 337, 337, 363, 363, 381, 381, 399, 399, 467, 467, 495, 495, 510, 510, 526, 526, 549, 549, 591, 591, 632, 632, 642, 642, 697, 697, 721, 721, 749, 749], "R": [135, 135, 156, 156, 169, 169, 184, 184, 198, 198, 216, 216, 230, 230, 259, 259, 266, 266, 274, 274, 285, 285, 302, 302, 346, 346, 357, 357, 388, 388, 429, 429, 452, 452, 494, 494, 522, 522, 525, 525, 539, 539, 595, 595, 630, 630, 642, 642, 696, 696, 730, 730, 742, 742]}, "dispersion_cm-1": {"(ζ, 0, 0)": {"ζ = 0": [0, 0, 0, 108, 108, 120, 169, 169, 184, 212, 212, 226, 242, 249, 249, 264, 273, 273, 287, 287, 295, 312, 312, 316, 335, 335, 345, 360, 375, 391, 391, 406, 459, 459, 477, 483, 483, 525, 528, 562, 562, 562, 579, 593, 593, 619, 628, 628, 632, 645, 706, 714, 756, 773], "ζ = 1/4*": [69, 101, 115, 125, 138, 159, 162, 180, 181, 209, 214, 229, 233, 236, 252, 260, 272, 273, 279, 292, 309, 309, 317, 319, 327, 338, 342, 363, 369, 392, 403, 405, 465, 465, 484, 490, 492, 517, 525, 542, 543, 575, 592, 596, 603, 620, 620, 636, 674, 677, 703, 717, 750, 774], "ζ = 1/2": [122, 122, 155, 155, 174, 174, 179, 179, 196, 196, 209, 209, 236, 236, 246, 246, 259, 259, 290, 290, 298, 298, 325, 325, 337, 337, 363, 363, 381, 381, 399, 399, 467, 467, 495, 495, 510, 510, 526, 526, 549, 549, 591, 591, 632, 632, 642, 642, 697, 697, 721, 721, 749, 749]}, "(ζ, ζ, 0)": {"ζ = 0": [0, 0, 0, 108, 108, 120, 169, 169, 184, 212, 212, 226, 242, 249, 249, 264, 273, 273, 287, 287, 295, 312, 312, 316, 335, 335, 345, 360, 375, 391, 391, 406, 459, 459, 477, 483, 483, 525, 528, 562, 562, 562, 579, 593, 593, 619, 628, 628, 632, 645, 706, 714, 756, 773], "ζ = 1/4*": [82, 96, 124, 145, 156, 175, 182, 185, 190, 203, 212, 213, 231, 238, 246, 259, 260, 273, 283, 290, 296, 305, 316, 323, 330, 336, 348, 359, 366, 400, 403, 420, 460, 469, 483, 498, 503, 516, 518, 534, 553, 567, 571, 600, 611, 619, 631, 634, 660, 698, 714, 724, 748, 769], "ζ = 1/2": [101, 101, 126, 126, 147, 147, 183, 183, 200, 200, 228, 228, 245, 245, 252, 252, 269, 269, 275, 275, 290, 290, 315, 315, 337, 337, 349, 349, 383, 383, 429, 429, 469, 469, 497, 497, 516, 516, 521, 521, 541, 541, 573, 573, 601, 601, 637, 637, 711, 711, 718, 718, 751, 751]}, "(0, 0, ζ)": {"ζ = 0": [0, 0, 0, 108, 108, 120, 169, 169, 184, 212, 212, 226, 242, 249, 249, 264, 273, 273, 287, 287, 295, 312, 312, 316, 335, 335, 345, 360, 375, 391, 391, 406, 459, 459, 477, 483, 483, 525, 528, 562, 562, 562, 579, 593, 593, 619, 628, 628, 632, 645, 706, 714, 756, 773], "ζ = 1/4*": [29, 29, 78, 96, 96, 131, 175, 175, 188, 195, 217, 217, 234, 242, 242, 271, 272, 272, 276, 292, 292, 314, 314, 331, 331, 331, 341, 365, 384, 393, 393, 404, 456, 456, 487, 487, 514, 526, 535, 558, 558, 561, 584, 597, 597, 619, 626, 626, 634, 651, 708, 713, 759, 772], "ζ = 1/2": [49, 49, 79, 79, 148, 148, 159, 159, 181, 181, 223, 223, 235, 235, 244, 244, 270, 270, 295, 295, 304, 304, 316, 316, 326, 326, 362, 362, 396, 396, 396, 396, 452, 452, 490, 490, 526, 526, 555, 555, 564, 564, 600, 600, 606, 606, 625, 625, 646, 646, 710, 710, 766, 766]}}, "density_of_states": {"bin_width_cm-1": 40, "percent_of_modes": [0, 1, 3, 5, 8, 8, 10, 9, 6, 6, 4, 4, 7, 7, 4, 8, 1, 5, 4, 1]}, "mean_frequency_cm-1": 395, "mean_frequency_by_element_cm-1": {"Cu": 251, "Cr": 315, "Sb": 222, "O": 462}, "debye_temperature_of_the_mean_frequency_K": 758, "widest_gap_cm-1": 6, "branch_groups": [{"branches": 32, "range_cm-1": [0, 440], "kinetic_energy_percent": {"O": 49, "Cu": 18, "Sb": 17, "Cr": 16}}, {"branches": 22, "range_cm-1": [446, 775], "kinetic_energy_percent": {"O": 93}}], "zero_point_energy_meV_per_atom": 73.5, "vibrational_free_energy_meV_per_atom": {"50 K": 73, "100 K": 73, "200 K": 66, "298 K": 53, "600 K": -22, "1000 K": -176}, "vibrational_entropy_J_per_K_mol_atoms": {"50 K": 0.5, "100 K": 2.9, "200 K": 9.6, "298 K": 16.1, "600 K": 30.7, "1000 K": 42.7}, "isochoric_heat_capacity_J_per_K_mol_atoms": {"50 K": 1.5, "100 K": 6.0, "200 K": 13.8, "298 K": 18.2, "600 K": 22.8, "1000 K": 24.1}, "isochoric_specific_heat_at_298_K_J_per_g_K": 0.493, "mean_on_site_force_constant_N_per_m": {"Cu": 272, "Cr": 356, "Sb": 494, "O": 231}, "rms_displacement_along_one_axis_at_298_K_Å": {"Cu": 0.057, "Cr": 0.056, "Sb": 0.053, "O": 0.073}, "rms_displacement_along_one_axis_at_0_K_Å": {"Cu": 0.035, "Cr": 0.036, "Sb": 0.029, "O": 0.053}, "rms_displacement_by_axis_at_298_K_Å": {"Cu": {"c": 0.052, "perpendicular to c": 0.059}, "Cr": {"c": 0.05, "perpendicular to c": 0.058}, "Sb": {"c": 0.049, "perpendicular to c": 0.055}, "O": {"c": 0.064, "perpendicular to c": 0.077}}}, "structure": {"cell": {"a": 4.512, "c": 9.05}, "sites": [["Cu", "2a", 0, 0, 0], ["Cr", "2a", 0, 0, 0.3329], ["Sb", "2a", 0, 0, 0.6655], ["O", "4c", 0.1919, 0.1919, 0.1708], ["O", "4c", 0.1937, 0.1937, 0.495], ["O", "4c", 0.2042, 0.2042, 0.8319]], "relaxed_in": "r²SCAN+U (U = 1 eV on Cr)", "starting_structure": "a calculated one from the Alexandria database"}, "ground_state": {"method": "r²SCAN+U", "program": "dft", "energy_above_hull_meV_per_atom": 55, "magnetic_order": "ferrimagnetic"}, "notes_on_the_results": {"notes": ["No Born charges could be had, so the LO–TO splitting is left out near Γ, and the top of each band of modes may be too low. So may the highest frequency, and any gap between the bands may be too wide or not be real.", "The zone's boundary is listed only where a wave doubles the cell. The softest mode there has 45% of its kinetic energy on Sb, 23% on O, 18% on Cu and 14% on Cr, and moves the atoms mostly perpendicular to c. Sb moves furthest.", "The remaining notes are on the crystal's structure and ground state.", "The crystal has moments on Cu, which has no U, and in our tests on such compounds so narrow a gap in r²SCAN+U was typically a seventh of HSE06's."]}, "run_times": {"this_property": ["r²SCAN+U single point, 74 runs (spin-polarised): from 42 s (18 atoms, 512 k-points) to 14 min (36 atoms, 256 k-points) on 16 vCPUs, summing to 6.8 h.", "PBEsol+U single point, 7 runs (18 atoms, spin-polarised): from 5 s (32 k-points, light settings) to 48 s (486 k-points) on 4 vCPUs, summing to 2.5 min.", "PBEsol+U search for the lowest filling of the orbitals, 2 runs (18 atoms, 16 k-points, spin-polarised, light settings): 7 to 45 s each on 4 vCPUs.", "PBEsol+U relaxation (18 atoms, 192 k-points, spin-polarised, 9 steps): 97 s on 4 vCPUs (Intel Xeon 6975P-C).", "PBEsol+U single point with band energies, 3 runs (18 atoms, 486 k-points, spin-polarised): from 76 s (bands at 33 k-points) to 3.1 min (bands at 12 k-points) on 4 vCPUs, summing to 6.4 min.", "phonopy, phonon spectrum and thermal properties from given force constants (18 atoms): 2 s on 4 vCPUs (AMD EPYC).", "phonopy, phonon density of states from given force constants (18 atoms): 1 s on 4 vCPUs (AMD EPYC).", "phonopy, phonon dispersion from given force constants (18 atoms): 1 s on 4 vCPUs (AMD EPYC).", "Together these used 109 vCPU-hours."]}}